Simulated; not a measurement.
{"formula": "Cu3(OH)2F4", "space_group": "P2_1/c", "property": "band gap and magnetic moments under pressure", "method": {"name": "r²SCAN, from cells of slightly less and more volume with the shape and atoms relaxed, at 0 K", "program": "dft", "known_error": "In our tests of r²SCAN on nine mostly stiff crystals without moments, the gap's dE/d ln V was on average 1.0 eV from the measured one and its dE/dP 7 meV per GPa, though a soft crystal's error per GPa can be many times that, and those tests say nothing of a magnet's slopes."}, "notes": ["The remaining notes are on the crystal's structure and ground state.", "r²SCAN can choose the wrong magnetic order, or give one to a crystal that really has none."], "caution": "The crystal's structure or ground state is in some doubt; see the notes after the results.", "values": {"gap_slope_with_pressure_meV_per_GPa": -39.6, "gap_slope_with_log_volume_eV": 2.44, "least_direct_gap_slope_with_log_volume_eV": 2.44, "log_moment_slope_with_log_volume": 0.02, "hydrostatic_bulk_modulus_GPa": 61.7}, "structure": {"cell": {"a": 5.537, "b": 4.802, "c": 9.802, "beta": 121.45}, "sites": [["Cu", "2a", 0, 0, 0], ["Cu", "4e", 0.3372, 0.0466, 0.8251], ["O", "4e", 0.3309, 0.1669, 0.0147], ["H", "4e", 0.3349, 0.1366, 0.5451], ["F", "4e", 0.045, 0.2021, 0.1823], ["F", "4e", 0.3275, 0.6362, 0.1501]], "relaxed_in": "r²SCAN", "starting_structure": "a measured one from the Crystallography Open Database"}, "ground_state": {"method": "r²SCAN", "program": "dft", "energy_above_hull_meV_per_atom": 0, "band_gap_eV": 1.42, "magnetic_order": "ferrimagnetic", "kind_of_order_is_decided_in_this_method": false}, "notes_on_the_results": {"notes": ["With 2% less and more volume (steps of 0.02 in ln V), and the shape and atoms relaxed, in the same magnetic order, the pressure changes by +1.31 and −1.16 GPa, which is a bulk modulus of 61.7 GPa. Each 1% of volume changes a by 0.42%, b by 0.50% and c by 0.06%, and the angles too.", "The r²SCAN gap changes by −51 meV when squeezed and by +47 meV when stretched, so dE/d ln V is 2.44 eV and dE/dP is −39.6 meV per GPa.", "The gap stays direct, so the least direct gap has nearly the same slope.", "The integral of the spin density's size, which is 0.26 μB per atom, changes by −0.05% when squeezed and by +0.03% when stretched, so d ln m/d ln V is 0.02. The net moment doesn't change.", "The remaining notes are on the crystal's structure and ground state.", "The magnetic order is undecided, since the lowest states are too close to rank with confidence.", "Without a U, the gap in r²SCAN of a compound with moments on an open d shell can be several times too narrow."]}, "run_times": {"this_property": ["r²SCAN relaxation in a fixed cell, 7 runs (22 atoms, 168 k-points, spin-polarised): from 19 s (1 step) to 48 s (5 steps) on 16 vCPUs (AMD EPYC), summing to 4.3 min.", "r²SCAN single point with band energies, 3 runs (22 atoms, 168 k-points, bands at 67 k-points, spin-polarised): 21 to 28 s each on 16 vCPUs (AMD EPYC), summing to 71 s.", "Together these used 88 vCPU-minutes."]}}